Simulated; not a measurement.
{"formula": "Si2CN4", "space_group": "Aea2", "property": "a dopant's or impurity's charge states, levels and formation energy", "of": {"defect": "Y on C's site"}, "series": ["Guests on C's site in Si2CN4 (Aea2)", "Y on C's site in different crystals"], "results": {"r²SCAN": {"method": {"name": "r²SCAN supercell at one k-point, searched from several starting structures in PBEsol, corrected for its size, and set against HSE06's band edges, with the energies of the states that are stable or nearly so from a larger supercell of 168 atoms", "program": "VASP 6.6.1 for the supercells and the alignment of the band edges, and our DFT code for the host's permittivities, gap in HSE06 and competing phases, with our own scripts for the search, the relaxations and the size correction", "known_error": "As it's run here, 23 levels of single acceptors were 0.20 eV from measured ones on average, or 48% of their mean depth, and mostly too deep. It gave no value for 1 more, which may be the harder ones. The tests of the method as it's run here weren't blind: the calculation, and our rules for which values count, were refined after results on those cases had been seen, though nothing was fitted to them. With earlier builds and no larger supercell, a blind test missed our pass mark on 15 acceptors, whose depths were 0.20 eV from measured ones on average (75% of the mean depth), and mostly too large. Formation energies were checked only for 8 interstitial 3d metals in Si, and were 0.43 eV (16%) from measured ones on average, and mostly too low.", "formation_energies": "They are VASP's, all raised by 0.01 eV, which is our DFT code's difference from it on single points at a charge of −1, each with its own elements. That is because VASP's PAW files here are lighter."}, "values": {"host_band_gap_in_HSE06_eV": 5.77, "stable_charges": [3, 2, 1, 0, -1], "further_charges_may_be_stable": true, "transition_levels": [{"charges": "+3/+2", "above_valence_band_eV": 1.09, "below_conduction_band_eV": 4.68}, {"charges": "+2/+1", "above_valence_band_eV": 1.68, "below_conduction_band_eV": 4.09}, {"charges": "+1/0", "above_valence_band_eV": 1.82, "below_conduction_band_eV": 3.96}, {"charges": "0/-1", "above_valence_band_eV": 2.74, "below_conduction_band_eV": 3.04}], "formation_energy_with_fermi_level_at_valence_band_top_eV": {"+3": 1.12, "+2": 2.21, "+1": 3.89, "0": 5.71, "-1": 8.45}, "formation_energy_with_fermi_level_in_mid_gap_eV": null, "growth_for_these_energies": {"chemical_potentials_from_elements_at_0_K_eV": {"Y": -5.13, "C": 0.0}, "in_equilibrium_with": ["the phases into which the crystal would decompose, in its place", "elemental C", "solid Y₂(CN₂)₃ (structure by analogy)"]}, "unpaired_electrons": {"+3": 0, "+2": 1, "+1": 0, "0": 1, "-1": 0}, "capture_of_a_carrier": {"charge_before": 0, "captures": "electron", "zero_phonon_line_eV": 3.03, "relaxation_energy_eV": 1.34, "mean_phonon_energy_meV": null, "huang_rhys_factor": null, "classical_barrier_to_nonradiative_capture_eV": null, "emission_peak_if_radiative_eV": 1.69, "emission_width_at_300_K_eV": null}}, "bader_charges": {"method": "Bader's partition of r²SCAN's density in our DFT code, on VASP's structures and spins, in units of e. They are usually much smaller than formal charges.", "by_the_cell's_charge": {"+3": {"guest": 2.07, "atom_that_it_replaces": 1.94, "nearest_neighbours": [{"element": "C", "count": 1, "mean_charge": 1.81, "in_the_perfect_crystal": 1.94}, {"element": "N", "count": 6, "mean_charge": -1.43, "in_the_perfect_crystal": -1.91}]}, "+2": {"guest": 2.08, "atom_that_it_replaces": 1.94, "nearest_neighbours": [{"element": "C", "count": 1, "mean_charge": 1.82, "in_the_perfect_crystal": 1.94}, {"element": "N", "count": 6, "mean_charge": -1.62, "in_the_perfect_crystal": -1.91}]}, "+1": {"guest": 2.03, "atom_that_it_replaces": 1.94, "nearest_neighbours": [{"element": "N", "count": 6, "mean_charge": -1.74, "in_the_perfect_crystal": -1.91}]}, "0": {"guest": 2.0, "atom_that_it_replaces": 1.94, "nearest_neighbours": [{"element": "N", "count": 2, "mean_charge": -1.75, "in_the_perfect_crystal": -1.81}]}, "−1": {"guest": 2.04, "atom_that_it_replaces": 1.94, "nearest_neighbours": [{"element": "N", "count": 2, "mean_charge": -2.13, "in_the_perfect_crystal": -1.81}]}}}, "second_code": {"method": "Our DFT code repeated the stable states in r²SCAN as single points on VASP's structures and spins, with its own PAW files and its own energies of the elements. It then searched each for a lower electronic state, with the spin free and the atoms held. The structures, the band edges, any change in a larger supercell and any hydrogen-like estimate are taken from the first calculation, so those aren't checked.", "levels_above_valence_band": {"(+3/+2)": {"VASP_eV": 1.09, "dft_eV": 1.18, "difference_as_percent_of_the_gap": 1.4}, "(+2/+1)": {"VASP_eV": 1.68, "dft_eV": 1.71, "difference_as_percent_of_the_gap": 0.6}, "(+1/0)": {"VASP_eV": 1.82, "dft_eV": 1.79, "difference_as_percent_of_the_gap": -0.4}, "(0/−1)": {"VASP_eV": 2.74, "dft_eV": 2.71, "difference_as_percent_of_the_gap": -0.4}}, "search_by_charge": {"+3": "It found no state more than 0.05 eV lower.", "+2": "It found no state more than 0.05 eV lower.", "+1": "It found no state more than 0.05 eV lower.", "0": "It found no state more than 0.05 eV lower.", "−1": "It found no state more than 0.05 eV lower."}}, "g0w0": {"method": "Our DFT code ran G₀W₀ from r²SCAN, without spin–orbit coupling, on the host's own cell, with a k-mesh of 3×3×3, and on the defect's closed shells, with the supercell's 84 sites and one k-point. A closed shell's quasiparticle gives the level with the atoms held, and our own code corrects that for the cell's size, taking its charge as a point. VASP's energy of the relaxation that follows is added where an electron leaves, and subtracted where one arrives. A level that takes several electrons at once is the mean of its steps. These levels weren't converged in the cell's size or checked against measurements, and a d or f level can depend strongly on the functional from which G₀W₀ starts.", "host's_gap_eV": 7.07, "levels": {"(+3/+2)": {"r²SCAN's_level_as_percent_of_HSE06's_gap": 19, "doubt": "Our DFT code warned of this quasiparticle, or it mixes several of r²SCAN's orbitals.", "G₀W₀'s_level_above_its_valence_band_eV": 1.71, "as_percent_of_its_gap": 24, "steps": [{"from_charge": 3, "to_charge": 2, "G₀W₀'s_level_with_the_atoms_held_eV": 2.94, "r²SCAN's_relaxation_energy_eV": 1.12, "change_in_a_larger_supercell_eV": -0.1}]}, "(+2/+1)": {"r²SCAN's_level_as_percent_of_HSE06's_gap": 29, "G₀W₀'s_level_above_its_valence_band_eV": 2.33, "as_percent_of_its_gap": 33, "steps": [{"from_charge": 1, "to_charge": 2, "G₀W₀'s_level_with_the_atoms_held_eV": 1.32, "r²SCAN's_relaxation_energy_eV": 1.05, "change_in_a_larger_supercell_eV": -0.04}]}, "(+1/0)": {"r²SCAN's_level_as_percent_of_HSE06's_gap": 31, "G₀W₀'s_level_above_its_valence_band_eV": 2.66, "as_percent_of_its_gap": 38, "steps": [{"from_charge": 1, "to_charge": 0, "G₀W₀'s_level_with_the_atoms_held_eV": 5.78, "r²SCAN's_relaxation_energy_eV": 3.14, "change_in_a_larger_supercell_eV": 0.02}]}, "(0/−1)": {"r²SCAN's_level_as_percent_of_HSE06's_gap": 47, "G₀W₀'s_level_above_its_valence_band_eV": 3.19, "as_percent_of_its_gap": 45, "steps": [{"from_charge": -1, "to_charge": 0, "G₀W₀'s_level_with_the_atoms_held_eV": 2.19, "r²SCAN's_relaxation_energy_eV": 0.95, "change_in_a_larger_supercell_eV": 0.05}]}}}}, "HSE06": {"method": {"name": "HSE06 supercell at one k-point, with the atoms relaxed from where r²SCAN left them after a search in PBEsol, and also from where the other hybrid did, and from its own state with a further hole, and corrected for its size, with r²SCAN's changes of energy in a larger supercell of 168 atoms", "program": "Our DFT code, after the semilocal runs in VASP 6.6.1, with our own scripts for the search, the relaxations and the size correction", "known_error": "As it's run here, 22 levels of single acceptors were 0.12 eV from measured ones on average, or 29% of their mean depth. It gave no value for 2 more, which may be the harder ones. The tests of the method as it's run here weren't blind: the calculation, and our rules for which values count, were refined after results on those cases had been seen, though nothing was fitted to them."}, "values": {"host_band_gap_eV": 5.78, "stable_charges": [3, 2, 1, 0, -1], "further_charges_may_be_stable": true, "transition_levels": [{"charges": "+3/+2", "above_valence_band_eV": 1.19, "below_conduction_band_eV": 4.59}, {"charges": "+2/+1", "above_valence_band_eV": 1.69, "below_conduction_band_eV": 4.09}, {"charges": "+1/0", "above_valence_band_eV": 1.94, "below_conduction_band_eV": 3.84}, {"charges": "0/-1", "above_valence_band_eV": 2.53, "below_conduction_band_eV": 3.25}], "capture_of_a_carrier": {"charge_before": 0, "captures": "electron", "zero_phonon_line_eV": 3.25, "relaxation_energy_eV": 1.5, "mean_phonon_energy_meV": null, "huang_rhys_factor": null, "classical_barrier_to_nonradiative_capture_eV": null, "emission_peak_if_radiative_eV": 1.75, "emission_width_at_300_K_eV": null}}}, "DD-RSH-CAM": {"method": {"name": "DD-RSH-CAM supercell at one k-point, with the atoms relaxed from where r²SCAN left them after a search in PBEsol, and also from where the other hybrid did, and from its own state with a further hole, and corrected for its size, with r²SCAN's changes of energy in a larger supercell of 168 atoms", "program": "Our DFT code, after the semilocal runs in VASP 6.6.1, with our own scripts for the search, the relaxations and the size correction", "known_error": "As it's run here, 20 levels of single acceptors were 0.53 eV from measured ones on average, or 122% of their mean depth, and mostly too deep. We count that as a miss. It gave no value for 4 more, which may be the harder ones. The tests of the method as it's run here weren't blind: the calculation, and our rules for which values count, were refined after results on those cases had been seen, though nothing was fitted to them."}, "values": {"host_band_gap_eV": 7.46, "stable_charges": [3, 1, 0, -1], "further_charges_may_be_stable": true, "transition_levels": [{"charges": "+3/+1", "above_valence_band_eV": 2.3, "below_conduction_band_eV": 5.15}, {"charges": "+1/0", "above_valence_band_eV": 2.99, "below_conduction_band_eV": 4.47}, {"charges": "0/-1", "above_valence_band_eV": 3.72, "below_conduction_band_eV": 3.74}], "capture_of_a_carrier": {"charge_before": 0, "captures": "electron", "zero_phonon_line_eV": 3.74, "relaxation_energy_eV": 1.62, "mean_phonon_energy_meV": null, "huang_rhys_factor": null, "classical_barrier_to_nonradiative_capture_eV": null, "emission_peak_if_radiative_eV": 2.12, "emission_width_at_300_K_eV": null}}}}, "agreement": "The functionals r²SCAN, HSE06 and DD-RSH-CAM agree that this defect can turn positive (a donor level) or negative (an acceptor level), but not on its charges: in r²SCAN and HSE06 it is stable at a charge of +3, +2, +1, 0 and −1; in DD-RSH-CAM at +3, +1, 0 and −1. A level counts here however deep it is, and needn't dope the crystal. Further charges may be stable in each. Of the levels that can be compared, (+1/0) differs most: r²SCAN, HSE06 and DD-RSH-CAM put it 32%, 34% and 40% of the way up their gaps, and differ by 8% of the gap. These results aren't independent: the hybrids start from r²SCAN's structures and spins, from each other's, or from their own with a further hole, and try no other charge, and r²SCAN takes HSE06's band edges. At a charge of +1 their spins differ, with a net moment of 0 μB in r²SCAN, 0 μB in HSE06 and 2 μB in DD-RSH-CAM.", "explaining_quantities": {"about": "These are for the first supercell, and the charges that came out stable, except those whose energy is only an estimate. Each functional relaxes from the last one's structure, and stops once it's predicted to gain under 8 meV more (16 in r²SCAN, after its first step), so distances may be a few hundredths of an Å off its own minimum, or still the last one's. One k-point can split bonds that should be equal, by as much as 6% for a soft centre in a narrow gap, and so a splitting of that size doesn't show a real distortion. A guest's move off its site may be false too. Orbitals are Kohn–Sham ones at the supercell's one k-point, which misses the band edges, and count from that functional's own valence-band top with no correction for the cell's charge, so they aren't transition levels. The nearest atoms needn't all be bonded.", "host_band_edges_on_r²SCAN's_structure_with_the_mean_potentials_aligned": {"r²SCAN": {"valence_band_top_eV": 0.0, "conduction_band_bottom_eV": 4.94}, "HSE06": {"valence_band_top_eV": -0.61, "conduction_band_bottom_eV": 5.17}}, "host_static_permittivity_in_r²SCAN_principal_values": [5.0, 5.1, 8.9], "r²SCAN": {"moments_and_shares": "within VASP's atomic spheres", "nearest_atoms_of_the_replaced_atom_Å": {"N": [1.21, 1.21]}, "by_charge": {"+3": {"nearest_atoms_Å": {"N": [2.34, 2.41, 2.48, 2.5, 2.52, 2.59], "C": [2.66, 2.85]}, "guest_off_its_site_Å": 2.25, "largest_move_of_a_host_atom_Å": 1.18, "the_cell's_moment_μB": 0, "highest_filled_orbital": {"eV": 0.5, "percent_on_the_guest": 27}, "lowest_empty_orbital": {"eV": 2.4, "percent_on_the_guest": 17}}, "+2": {"nearest_atoms_Å": {"N": [2.19, 2.32, 2.46, 2.52, 2.53, 2.54], "C": [2.65]}, "guest_off_its_site_Å": 2.44, "largest_move_of_a_host_atom_Å": 0.84, "the_cell's_moment_μB": 1, "moment_on_the_guest_μB": -0.01, "highest_filled_orbital": {"eV": 0.75, "percent_on_the_guest": 4}, "lowest_empty_orbital": {"eV": 2.38, "percent_on_the_guest": 16}}, "+1": {"nearest_atoms_Å": {"N": [2.15, 2.18, 2.49, 2.59, 2.59, 2.59], "C": [2.66]}, "guest_off_its_site_Å": 2.36, "largest_move_of_a_host_atom_Å": 0.76, "the_cell's_moment_μB": 0, "highest_filled_orbital": {"eV": 1.57, "percent_on_the_guest": 8}, "lowest_empty_orbital": {"eV": 4.16, "percent_on_the_guest": 37}}, "0": {"nearest_atoms_Å": {"N": [2.05, 2.05]}, "guest_off_its_site_Å": 1.75, "largest_move_of_a_host_atom_Å": 0.52, "the_cell's_moment_μB": 1, "moment_on_the_guest_μB": -0.07, "highest_filled_orbital": {"eV": 1.28, "percent_on_the_guest": 20}, "lowest_empty_orbital": {"eV": 2.59, "percent_on_the_guest": 6}}, "-1": {"nearest_atoms_Å": {"N": [2.01, 2.24]}, "guest_off_its_site_Å": 1.83, "largest_move_of_a_host_atom_Å": 1.55, "the_cell's_moment_μB": 0, "highest_filled_orbital": {"eV": 1.44, "percent_on_the_guest": 13}, "lowest_empty_orbital": {"eV": 4.51, "percent_on_the_guest": 20}}}}, "HSE06": {"moments_and_shares": "Hirshfeld's and Voronoi's, in our DFT code", "nearest_atoms_of_the_replaced_atom_Å": {"N": [1.2, 1.2]}, "by_charge": {"+3": {"nearest_atoms_Å": {"N": [2.31, 2.41, 2.48, 2.5, 2.51, 2.55], "C": [2.65, 2.84]}, "guest_off_its_site_Å": 2.26, "largest_move_of_a_host_atom_Å": 1.15, "the_cell's_moment_μB": 0, "highest_filled_orbital": {"eV": 0.8, "percent_on_the_guest": 15}, "lowest_empty_orbital": {"eV": 3.57, "percent_on_the_guest": 17}}, "+2": {"nearest_atoms_Å": {"N": [2.18, 2.3, 2.44, 2.51, 2.51, 2.51], "C": [2.63, 2.72]}, "guest_off_its_site_Å": 2.44, "largest_move_of_a_host_atom_Å": 0.84, "the_cell's_moment_μB": 1, "moment_on_the_guest_μB": 0.03, "highest_filled_orbital": {"eV": 0.8, "percent_on_the_guest": 2}, "lowest_empty_orbital": {"eV": 3.45, "percent_on_the_guest": 10}}, "+1": {"nearest_atoms_Å": {"N": [2.14, 2.16, 2.49, 2.58, 2.6, 2.62], "C": [2.67]}, "guest_off_its_site_Å": 2.33, "largest_move_of_a_host_atom_Å": 0.75, "the_cell's_moment_μB": 0, "highest_filled_orbital": {"eV": 1.56, "percent_on_the_guest": 4}, "lowest_empty_orbital": {"eV": 5.14, "percent_on_the_guest": 23}}, "0": {"nearest_atoms_Å": {"N": [2.0, 2.09]}, "guest_off_its_site_Å": 1.73, "largest_move_of_a_host_atom_Å": 0.54, "the_cell's_moment_μB": 1, "moment_on_the_guest_μB": -0.02, "highest_filled_orbital": {"eV": 1.48, "percent_on_the_guest": 9}, "lowest_empty_orbital": {"eV": 3.55, "percent_on_the_guest": 3}}, "-1": {"nearest_atoms_Å": {"N": [1.99, 2.22]}, "guest_off_its_site_Å": 1.8, "largest_move_of_a_host_atom_Å": 1.54, "the_cell's_moment_μB": 0, "highest_filled_orbital": {"eV": 1.34, "percent_on_the_guest": 5}, "lowest_empty_orbital": {"eV": 5.47, "percent_on_the_guest": 10}}}}, "DD-RSH-CAM": {"moments_and_shares": "Hirshfeld's and Voronoi's, in our DFT code", "nearest_atoms_of_the_replaced_atom_Å": {"N": [1.19, 1.19]}, "by_charge": {"+3": {"nearest_atoms_Å": {"N": [2.21, 2.34, 2.45, 2.54, 2.6, 2.71], "C": [2.62]}, "guest_off_its_site_Å": 2.16, "largest_move_of_a_host_atom_Å": 1.24, "the_cell's_moment_μB": 0, "highest_filled_orbital": {"eV": 1.42, "percent_on_the_guest": 16}, "lowest_empty_orbital": {"eV": 5.82, "percent_on_the_guest": 30}}, "+1": {"nearest_atoms_Å": {"N": [2.12, 2.12, 2.55, 2.58]}, "guest_off_its_site_Å": 1.86, "largest_move_of_a_host_atom_Å": 0.49, "the_cell's_moment_μB": 2, "moment_on_the_guest_μB": 0.07, "highest_filled_orbital": {"eV": 0.31, "percent_on_the_guest": 5}, "lowest_empty_orbital": {"eV": 4.64, "percent_on_the_guest": 16}}, "0": {"nearest_atoms_Å": {"N": [1.95, 2.14]}, "guest_off_its_site_Å": 1.71, "largest_move_of_a_host_atom_Å": 0.57, "the_cell's_moment_μB": 1, "moment_on_the_guest_μB": 0.0, "highest_filled_orbital": {"eV": 1.55, "percent_on_the_guest": 8}, "lowest_empty_orbital": {"eV": 5.7, "percent_on_the_guest": 6}}, "-1": {"nearest_atoms_Å": {"N": [1.97, 2.22]}, "guest_off_its_site_Å": 1.73, "largest_move_of_a_host_atom_Å": 1.51, "the_cell's_moment_μB": 0, "highest_filled_orbital": {"eV": 1.4, "percent_on_the_guest": 5}, "lowest_empty_orbital": {"eV": 7.2, "percent_on_the_guest": 7}}}}}, "structure": {"host": {"relaxed_in": "r²SCAN", "relaxed_by": "our DFT code", "cell": {"a": 5.467, "b": 13.926, "c": 4.85}, "sites": [["Si", "8b", 0.097, 0.2023, 0], ["C", "4a", 0, 0, 0.0491], ["N", "8b", 0.0282, 0.0856, 0.0553], ["N", "8b", 0.1257, 0.228, 0.6543]], "starting_structure": "a calculated one from the Materials Project"}, "defect_in_r²SCAN": {"supercell_vectors_Å": [[10.935, 0.0, 0.0], [5.467, -6.963, -7.274], [5.467, 6.963, -7.274]], "the_16_nearest_atoms_from_the_guest_by_charge_Å": {"+3": [["N", 0.01, -1.55, 1.75], ["N", 2.38, 0.33, -0.23], ["N", -2.41, 0.54, -0.25], ["N", 0.27, 0.49, -2.44], ["N", 0.82, 2.38, 0.17], ["N", 0.27, -0.65, 2.49], ["C", -2.55, -0.68, -0.33], ["C", 0.17, -0.7, -2.76], ["Si", 0.75, 2.19, 1.9], ["N", -2.35, -1.87, -0.32], ["C", 2.92, -0.78, -0.28], ["Si", 2.41, 2.05, -0.56], ["N", 0.04, -1.88, -2.84], ["Si", -0.34, 3.53, -0.56], ["N", -1.84, 3.14, 0.21], ["Si", 0.74, 2.11, -2.95]], "+2": [["N", -0.11, 1.16, 1.85], ["N", -0.31, -0.11, 2.3], ["N", -2.42, -0.41, -0.14], ["N", 2.44, -0.66, -0.04], ["N", -0.33, -0.61, -2.43], ["N", -0.81, -2.37, 0.42], ["C", 2.59, 0.56, -0.14], ["C", -0.21, 0.59, -2.67], ["Si", -0.7, -1.88, 2.16], ["N", 2.42, 1.75, -0.2], ["C", -2.98, 0.7, -0.11], ["N", -0.05, 1.78, -2.61], ["Si", -2.4, -2.14, -0.34], ["N", 0.39, 3.53, 0.42], ["Si", 0.29, -3.59, -0.29], ["Si", -0.8, -2.26, -2.76]], "+1": [["N", -0.21, 1.16, 1.8], ["N", -0.16, -0.29, 2.15], ["N", -2.43, -0.5, -0.21], ["N", 2.47, -0.74, -0.13], ["N", -0.8, -2.44, 0.36], ["N", -0.32, -0.7, -2.48], ["C", 2.61, 0.48, -0.24], ["C", -0.19, 0.49, -2.7], ["Si", -0.68, -1.91, 2.12], ["N", 2.47, 1.67, -0.3], ["C", -2.97, 0.6, -0.17], ["N", -0.03, 1.68, -2.66], ["Si", -2.38, -2.23, -0.39], ["N", 0.41, 3.43, 0.34], ["Si", 0.22, 2.85, 2.02], ["Si", 0.29, -3.66, -0.34]], "0": [["N", 0.26, -1.39, -1.48], ["N", -0.26, 1.38, -1.5], ["N", 2.25, 1.09, 0.62], ["N", -2.24, -1.13, 0.64], ["C", -2.75, -0.02, 0.68], ["C", 2.78, -0.01, 0.67], ["C", 0.02, -0.02, 3.03], ["N", 0.1, 1.18, 2.97], ["N", -0.06, -1.23, 2.98], ["N", -3.1, 1.12, 0.77], ["N", 3.16, -1.15, 0.75], ["Si", 0.46, 2.8, -1.97], ["Si", -0.43, -2.81, -1.96], ["N", 0.68, 3.23, 1.17], ["N", -0.65, -3.26, 1.18], ["Si", 2.16, 2.82, 0.4]], "-1": [["N", 1.85, 0.75, -0.23], ["N", 0.33, -2.15, 0.54], ["N", -1.08, 0.72, 2.18], ["N", -1.07, 0.74, -2.35], ["C", -0.96, -0.44, 2.63], ["C", -1.05, -0.46, -2.6], ["N", -1.58, 2.6, 0.36], ["N", -0.97, -1.66, -2.63], ["Si", 2.32, 2.3, -0.41], ["N", -0.77, -1.59, 2.89], ["Si", -1.49, 2.37, 2.08], ["N", 1.14, 3.42, 0.35], ["N", -3.57, 0.78, -0.11], ["Si", 0.97, -3.52, -0.26], ["Si", -0.31, -3.18, 1.86], ["Si", -0.39, 3.68, -0.36]]}}}, "notes": {"on all the methods": ["Charges from +3 to −1 were calculated, in a supercell of 84 atoms whose images lie 10.9 Å apart. There, at one mean-value k-point, away from Γ, VASP relaxed 103 defect structures with PBEsol, and then, with r²SCAN, the best at each charge that the defect held. A relaxation stops, often at its first step in the second functional, once it is predicted to gain under 4 meV more in the first or 8 meV in the second (16 after its first step), and that gain is counted. One that runs out of steps may have up to 50 meV left. The size correction (after Kumagai and Oba) uses a static permittivity of 5.0 to 8.9 by axis. Of the structures in PBEsol, 60 began from random distortions, at charges of +3, +2, +1, 0 and −1, and two of these came to no usable end. Where PBEsol left other forms near the best there, the lowest few were relaxed in r²SCAN too. Last, five in PBEsol began from the best structure of a nearby charge. That stage, with its finds carried to nearby charges, lowered the first supercell's own state by 0.15 eV at +3 and 0.60 eV at −1. Since the first supercell's size can decide between close structures, one more of them, at a charge of +3, was relaxed in r²SCAN in a larger one too. No clearly lower state came of that.", "Only the nearest neighbours are listed, so longer bonds may be left out.", "Every value leaves out spin–orbit coupling, which in r²SCAN hardly changes the host's gap.", "The host was relaxed with its symmetry kept. On a coarser k-mesh that both codes took, VASP's gap with the supercell's PAW files differs from our DFT code's in HSE06 by +0.001 eV (+0.0%), and in DD-RSH-CAM by +0.026 eV (+0.4%).", "DD-RSH-CAM's share of exact exchange comes from the electronic permittivity in r²SCAN, and wasn't made self-consistent. Fitted to the screening in the random-phase approximation on r²SCAN's bands, its inverse range is 1.31 Å⁻¹.", "The search can still miss a lower structure. In 91 settled defects of a random sample, twelve further random starting structures at each charge that they held lowered the least energy at some Fermi level by over 0.1 eV in 11, in r²SCAN's first supercell. The median of those falls was 0.4 eV (17% of the gap), and the largest 1.9 eV. Counting unstable charges too, 27 of 424 states fell by over 0.1 eV. This record's values include no such further random structures.", "At a charge of +3, the stage with random starts replaced the search's earlier state, for a gain of under 0.5 eV. That earlier state may not have gone on to any larger supercell or hybrid, where it could be the lower. ", "To scale any error here, 0.1 eV is 1.7% of this crystal's gap in HSE06. The tests and other runs of ours that the methods' notes cite mostly used earlier builds of the programs."], "on r²SCAN": ["Aligned by the mean electrostatic potential, HSE06's valence-band top lies 0.61 eV below r²SCAN's, and its conduction-band bottom 0.23 eV above r²SCAN's, whose gap is 4.94 eV with the supercell's settings. Unless it is said below, a deep level stays put while those edges move, so its depth changes by that edge's shift.", "With r²SCAN, VASP also relaxed the states that are stable or nearly so in a larger supercell, of 168 atoms whose images lie 13.9 Å apart, and corrected them likewise. That changed their energies by +0.14 eV at +3, +0.04 eV at +2, 0.00 eV at +1, +0.03 eV at 0, +0.05 eV at 0 with the hole trapped and +0.08 eV at −1. The results include those changes, while the structures and the relaxation that follows a capture are the first cell's. Any other charge takes the change of the nearest one that was repeated without a trapped carrier. Counting from the valence-band top, the first cell alone gave (+3/+2) at 1.20 eV; (+2/+1) at 1.71 eV; (+1/0) at 1.80 eV; (0/−1) at 2.68 eV. A still larger cell might move (+3/+2) by up to as much again, either way.", "At a charge of −1, it has 2 N at 2.01 to 2.24 Å, where C had 2 N at 1.20 Å, and lies 1.8 Å off the site, and one N atom has moved 1.6 Å away from the defect's site. At a charge of 0, with one unpaired electron and 80% of the atoms' spin on two N, it has 2 N at 2.05 Å, where C had 2 N at 1.20 Å, and lies 1.8 Å off the site. At a charge of +1, it has 6 N at 2.15 to 2.59 Å, where C had 2 N at 1.20 Å, and lies 2.4 Å off the site, and one N atom has moved 0.8 Å off its site, and two N have formed a bond of 1.49 Å. At a charge of +2, with one unpaired electron and 89% of the atoms' spin on two N, it has 6 N at 2.19 to 2.54 Å and 1 C at 2.65 Å, where C had 2 N at 1.20 Å, and lies 2.4 Å off the site, and one N atom has moved 0.8 Å off its site, and two N have formed a bond of 1.37 Å. At a charge of +3, it has 6 N at 2.34 to 2.59 Å and 1 C at 2.66 Å, where C had 2 N at 1.20 Å, and lies 2.3 Å off the site, and one N atom has moved 1.2 Å towards the defect's site, and two N have formed a bond of 1.20 Å.", "By these energies the crystal can't form from N₂ at 1000 K and 1 bar (−1.03 eV for N), so, of the growths that its competing phases allow, the one that needs the least of that gas is taken, whether or not it is the best. These energies put the crystal 82 meV per atom above its competing phases of other formulas, so it is taken as level with them, which narrows the chemical potentials' range or fixes them.", "At a charge of 0 the defect can capture an electron from the conduction-band bottom, which frees 3.03 eV. The atoms then rearrange, by 20.4 amu^½ Å in mass-weighted distance, and give 1.34 eV to phonons, so the emission peaks at 1.69 eV. Of that relaxation, 0.35 eV is the correction for the cell's size, mostly for the ions' polarisation beyond it. The motion and its forces are only those within the cell. An atom moves by 1.5 Å or more, even to the nearest copy of the final structure. Any error in HSE06's gap passes into these energies. So this capture's relaxation probably includes a step from one well to another, which one pair of parabolas doesn't describe, and no phonon energy, Huang–Rhys factor, barrier or width is given. The electron is taken from its band's edge, though by this method it first traps itself in this crystal, by 1.38 eV, which would lower the zero-phonon line by as much. In our tests of an earlier version of this method in GaN, emission peaks were 0.15 to 0.9 eV too low, or 4 to 26% of its gap.", "The search stops at a charge of −1, though the defect may have room for more electrons. So a level may be missing, and the formation energy too high where the Fermi level is high. Runs beyond it were made, but some didn't settle or moved atoms too far out for this cell.", "These numbers aren't settled, and are only for information. In mid-gap the formation energy came out at 5.56 eV.", "No growth is in equilibrium with so unstable a crystal. ", "The supercell's shape and volume were held, and the strain around this Y reaches its images, so the formation energies may be too high or too low.", "The size correction reaches 2.8 eV in the first supercell, so the energy at a charge of +3 is less sure. The charge +1 is stable by only 0.07 eV, which is within this method's error, so it may not be stable at all. Where Y has a partly filled d shell, its levels are less sure, since r²SCAN misplaces such a shell. HSE06 often makes so wide a gap too narrow, by a few tenths of an eV or, in the widest, by over 2 eV, so levels may lie further from one edge or both than is given, and one just inside the true gap may be missed. The edges' error also passes into the formation energies of charged states, and of those with a shallow or localised carrier.", "The chemical potentials rest on energies at 0 K in r²SCAN, by our DFT code, of the elements, the host and any competing phases, each relaxed within its symmetry and searched for lower magnetic states in small cells. Those phases were picked from lists of known and predicted crystals by earlier calculations and learned potentials' estimates, so one may have been missed. Unmeasured cells that seem to be only the host with a little of the guest weren't counted.", "The formation energy depends only on the difference between the two chemical potentials, and other pairs may give the same.", "The potentials depend on a compound of which our lists have no measured structure. If it isn't really so stable, the defect would usually cost less.", "At a charge of +1, +2 and +3 it has moved so far that it is really an interstitial beside a vacancy.", "This Y has no valence electron left to give once the defect's charge is −1, so at +1 and +3 the further holes are on the host's atoms."], "on HSE06": ["Our DFT code then relaxed the perfect cell and eight of the defect's structures in HSE06, on the same lattice. The perfect cell's atoms moved by up to 0.01 Å, which gained 0.07 eV, and the defect's structures were given the same moves beforehand. The valence-band top and the gap of 5.78 eV are HSE06's by our DFT code for the crystal's own cell, whose atoms were relaxed likewise, but on a k-mesh and with its symmetry kept. That widened the gap by 0.01 eV.", "At each structure's end our DFT code searched for a lower electronic state, with the net spin free. The atoms were held in that search, so it can miss a state that is lower only once they have moved. For the states that count it found none more than 0.03 eV lower.", "At a charge of +3 the defect was also relaxed from the structure and spin that it first had in DD-RSH-CAM, which gave no clearly lower state that it holds tightly. At a charge of +1 the defect was also relaxed from this hybrid's state at a charge of 0, with a further hole put on another N nearby, which gave no clearly lower state with that hole trapped.", "With r²SCAN, VASP also relaxed the states that are stable or nearly so in a larger supercell, of 168 atoms whose images lie 13.9 Å apart, and corrected them likewise. That changed their energies by +0.14 eV at +3, +0.04 eV at +2, 0.00 eV at +1, +0.03 eV at 0 and +0.08 eV at −1. HSE06 wasn't run in that cell, and its energies at those charges are given the same changes. A still larger cell might move a level by up to as much again, either way. Any other charge takes the change of the nearest one that was repeated without a trapped carrier. Where its own hole is spread and not trapped, that state takes the change of the one without it.", "As the Fermi level rises through the gap, the defect's charge goes from +3 to +2, then +1, then 0, then −1. (+3/+2) lies 1.19 eV above the valence-band top and 4.59 eV below the conduction-band bottom. (+2/+1) lies 1.69 eV above the valence-band top and 4.09 eV below the conduction-band bottom. (+1/0) lies 1.94 eV above the valence-band top and 3.84 eV below the conduction-band bottom. (0/−1) lies 2.53 eV above the valence-band top and 3.25 eV below the conduction-band bottom.", "Counting from the valence-band top, the study from r²SCAN's energies, in HSE06's gap of 5.77 eV on r²SCAN's structure, has (+3/+2) at 1.09 eV; (+2/+1) at 1.68 eV; (+1/0) at 1.82 eV; (0/−1) at 2.74 eV.", "At a charge of −1, it has 2 N at 1.99 to 2.22 Å, where C had 2 N at 1.20 Å, and lies 1.8 Å off the site, and one N atom has moved 1.5 Å away from the defect's site. At a charge of 0, with one unpaired electron and 59% of the atoms' spin on one N, it has 2 N at 2.00 to 2.09 Å, where C had 2 N at 1.20 Å, and lies 1.7 Å off the site. At a charge of +1, it has 5 N at 2.14 to 2.60 Å, where C had 2 N at 1.20 Å, and lies 2.3 Å off the site, and one N atom has moved 0.8 Å off its site, and two N have formed a bond of 1.48 Å. At a charge of +2, with one unpaired electron and 81% of the atoms' spin on two N, it has 6 N at 2.18 to 2.51 Å and 1 C at 2.63 Å, where C had 2 N at 1.20 Å, and lies 2.4 Å off the site, and one N atom has moved 0.8 Å off its site, and two N have formed a bond of 1.36 Å. At a charge of +3, it has 6 N at 2.31 to 2.55 Å and 1 C at 2.65 Å, where C had 2 N at 1.20 Å, and lies 2.3 Å off the site, and one N atom has moved 1.2 Å towards the defect's site, and two N have formed a bond of 1.19 Å.", "The defect's own relaxation in HSE06 gained 0.03 eV at +3, 0.02 eV at +2, 0.03 eV at +1, 0.06 eV at 0 and 0.04 eV at −1.", "At a charge of 0 the defect can capture an electron from the conduction-band bottom, which frees 3.25 eV. The atoms then rearrange, by 20.5 amu^½ Å in mass-weighted distance, and give 1.50 eV to phonons, so the emission peaks at 1.75 eV. Of that relaxation, 0.34 eV is the correction for the cell's size, mostly for the ions' polarisation beyond it. The motion and its forces are only those within the cell. An atom moves by 1.5 Å or more, even to the nearest copy of the final structure. Any error in HSE06's gap passes into these energies. So this capture's relaxation probably includes a step from one well to another, which one pair of parabolas doesn't describe, and no phonon energy, Huang–Rhys factor, barrier or width is given. This hybrid's light, as it's calculated here, wasn't checked against measurement.", "The search stops at a charge of −1, though the defect may have room for more electrons. So a level may be missing where the Fermi level is high. Runs beyond it were made, but some didn't settle or moved atoms too far out for this cell.", "HSE06 often makes so wide a gap too narrow, by a few tenths of an eV or, in the widest, by over 2 eV, so levels may lie further from one edge or both than is given, and one just inside the true gap may be missed.", "The search can miss holes that are trapped on separate anions, and the hybrid was given a further start for them only where its notes say so, on one choice of atoms. So a state with several holes may lie lower than any here, by some tenths of an eV or more, which would move or add levels on the valence band's side.", "At a charge of +1, +2 and +3 it has moved so far that it is really an interstitial beside a vacancy.", "This Y has no valence electron left to give once the defect's charge is −1, so at +1 and +3 the further holes are on the host's atoms."], "on DD-RSH-CAM": ["Our DFT code then relaxed the perfect cell and eight of the defect's structures in DD-RSH-CAM, on the same lattice. The perfect cell's atoms moved by up to 0.05 Å, which gained 0.35 eV, and the defect's structures were given the same moves beforehand. The valence-band top and the gap of 7.46 eV are DD-RSH-CAM's by our DFT code for the crystal's own cell, whose atoms were relaxed likewise, but on a k-mesh and with its symmetry kept. That widened the gap by 0.04 eV. DD-RSH-CAM's share of exact exchange falls from 100% at short range to 30% at long range, which is the inverse of the crystal's electronic permittivity, and is half way between at 0.4 Å.", "At each structure's end our DFT code searched for a lower electronic state, with the net spin free. The atoms were held in that search, so it can miss a state that is lower only once they have moved. For the states that count it found none more than 0.03 eV lower.", "At a charge of +3 the defect was also relaxed from the structure and spin that it first had in HSE06, which gave no clearly lower state that it holds tightly. At a charge of +1 the defect was also relaxed from this hybrid's state at a charge of 0, with a further hole put on another N nearby, which gave the state that counts, whose gain on relaxing is from there. It takes the larger supercell's change at 0, whatever is said of its own charge.", "With r²SCAN, VASP also relaxed the states that are stable or nearly so in a larger supercell, of 168 atoms whose images lie 13.9 Å apart, and corrected them likewise. That changed their energies by +0.14 eV at +3, +0.04 eV at +2, 0.00 eV at +1, +0.03 eV at 0 and +0.08 eV at −1. DD-RSH-CAM wasn't run in that cell, and its energies at those charges are given the same changes. A still larger cell might move a level by up to as much again, either way. Any other charge takes the change of the nearest one that was repeated without a trapped carrier. Where its own hole is spread and not trapped, that state takes the change of the one without it.", "As the Fermi level rises through the gap, the defect's charge goes from +3 to +1, then 0, then −1. (+3/+1) lies 2.30 eV above the valence-band top and 5.15 eV below the conduction-band bottom. It takes more than one electron at once (negative U), and there the charge +2 lies 0.42 eV higher. (+1/0) lies 2.99 eV above the valence-band top and 4.47 eV below the conduction-band bottom. (0/−1) lies 3.72 eV above the valence-band top and 3.74 eV below the conduction-band bottom.", "Counting from the valence-band top, the study from r²SCAN's energies, in HSE06's gap of 5.8 eV, has (+3/+2) at 1.09 eV; (+2/+1) at 1.68 eV; (+1/0) at 1.82 eV; (0/−1) at 2.74 eV. That puts (+3/+2) 4.68 eV, (+2/+1) 4.09 eV, (+1/0) 3.96 eV and (0/−1) 3.03 eV below HSE06's conduction-band bottom.", "At a charge of −1, it has 2 N at 1.97 to 2.22 Å, where C had 2 N at 1.19 Å, and lies 1.7 Å off the site, and one N atom has moved 1.5 Å away from the defect's site. At a charge of 0, with one unpaired electron and 75% of the atoms' spin on one N, it has 2 N at 1.95 to 2.14 Å, where C had 2 N at 1.19 Å, and lies 1.7 Å off the site. At a charge of +1, with two unpaired electrons and 80% of the atoms' spin on two N, it has 4 N at 2.12 to 2.58 Å, where C had 2 N at 1.19 Å, and lies 1.9 Å off the site. At a charge of +3, it has 5 N at 2.21 to 2.60 Å and 1 C at 2.62 Å, where C had 2 N at 1.19 Å, and lies 2.2 Å off the site, and one N atom has moved 1.2 Å towards the defect's site, and two N have formed a bond of 1.21 Å.", "The defect's own relaxation in DD-RSH-CAM gained 0.29 eV at +3, 0.14 eV at +2, 0.29 eV at +1, 0.36 eV at 0 and 0.23 eV at −1.", "At a charge of 0 the defect can capture an electron from the conduction-band bottom, which frees 3.74 eV. The atoms then rearrange, by 20.6 amu^½ Å in mass-weighted distance, and give 1.62 eV to phonons, so the emission peaks at 2.12 eV. Of that relaxation, 0.37 eV is the correction for the cell's size, mostly for the ions' polarisation beyond it. The motion and its forces are only those within the cell. An atom moves by 1.5 Å or more, even to the nearest copy of the final structure. Any error in DD-RSH-CAM's gap passes into these energies. So this capture's relaxation probably includes a step from one well to another, which one pair of parabolas doesn't describe, and no phonon energy, Huang–Rhys factor, barrier or width is given. This hybrid's light, as it's calculated here, wasn't checked against measurement.", "The search stops at a charge of −1, though the defect may have room for more electrons. So a level may be missing where the Fermi level is high. Runs beyond it were made, but some didn't settle or moved atoms too far out for this cell.", "The search can miss holes that are trapped on separate anions, and the hybrid was given a further start for them only where its notes say so, on one choice of atoms. So a state with several holes may lie lower than any here, by some tenths of an eV or more, which would move or add levels on the valence band's side.", "A further hole began with its spin parallel to the others. ", "At a charge of +3 it has moved so far that it is really an interstitial beside a vacancy.", "This Y has no valence electron left to give once the defect's charge is −1, so at +3 the further holes are on the host's atoms."]}, "run_times": ["HSE06 single point, with a search for lower states, in our DFT code, 2 runs (84 atoms): 114 to 339 s each on 8 vCPUs (AMD EPYC, Intel Xeon).", "HSE06 relaxation, with a search for lower states, in our DFT code, 10 runs (84 atoms): 274 to 1,942 s each on 8 vCPUs (AMD EPYC, Intel Xeon).", "HSE06 band edges of the host in our DFT code (14 atoms): 15 s on 16 vCPUs (AMD EPYC).", "HSE06 relaxation of the host's own cell in our DFT code (14 atoms): 46 s on 8 vCPUs (Intel Xeon).", "HSE06 band edges of the host in our DFT code (14 atoms): 40 s on 8 vCPUs (AMD EPYC).", "DD-RSH-CAM single point, with a search for lower states, in our DFT code, 2 runs (84 atoms): 207 to 1,640 s each on 8 vCPUs (AMD EPYC, Intel Xeon).", "DD-RSH-CAM relaxation, with a search for lower states, in our DFT code, 11 runs (84 atoms): 619 to 3,636 s each on 8 vCPUs (AMD EPYC, Intel Xeon).", "DD-RSH-CAM band edges of the host in our DFT code (14 atoms): 22 s on 16 vCPUs (AMD EPYC).", "DD-RSH-CAM relaxation of the host's own cell in our DFT code (14 atoms): 86 s on 8 vCPUs (AMD EPYC).", "DD-RSH-CAM band edges of the host in our DFT code (14 atoms): 120 s on 8 vCPUs (Intel Xeon).", "HSE06 single point of a reference in our DFT code, 2 runs (2 to 4 atoms): 26 to 66 s each on 8 vCPUs (AMD EPYC, Intel Xeon).", "r²SCAN single point, with a search for lower states, in our DFT code, 6 runs (84 atoms): 43 to 138 s each on 8 vCPUs (AMD EPYC, Intel Xeon).", "r²SCAN single point of a reference in our DFT code, 2 runs (2 to 4 atoms): 4 to 10 s each on 8 vCPUs (AMD EPYC, Intel Xeon).", "G₀W₀ of the host in our DFT code (14 atoms): 20 s on 16 vCPUs (Intel Xeon).", "G₀W₀ of a doped supercell in our DFT code, 3 runs (84 atoms): 72 to 240 s each on 16 vCPUs (AMD EPYC)."]}